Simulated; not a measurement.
{"formula": "FeNbO4", "space_group": "C2/m", "property": "infrared spectrum", "method": {"name": "r²SCAN+U (U = 2.5 eV on Fe), from the harmonic vibrations at Γ and the Born charges, with those charges from Berry phases, and with the electronic permittivity in HSE06", "program": "dft", "known_error": "In our tests of r²SCAN on 200 measured infrared and Raman lines of 41 crystals, half of the frequencies were within 1.6% and nine in ten within 7%, soft ones worst, but no intensity was compared with a measurement; none of those tests was on a magnet."}, "notes": ["In our tests HSE06's electronic permittivity was 5% below the measured one in MnO, and 7 to 25% below PBEsol+U's in four oxides.", "By symmetry, the optical modes are 12Ag + 6Bg, seen in Raman spectra alone; and 5Au + 10Bu, seen in infrared spectra alone.", "The magnetic order has less symmetry than the atoms, and the modes are averaged over its domains, so any splitting that it causes is left out.", "The lines are at their harmonic, transverse frequencies. Stability away from Γ wasn't calculated. Intensities are areas, averaged over directions and for a mole of the formula as it's written. A relative one has the largest as 100, and is null where symmetry forbids the line. Brackets give the direction of the field that is absorbed. Only the main shares of the kinetic energy are given. A line with no motion named may still stretch bonds.", "The remaining notes are on the crystal's structure and ground state.", "In our tests on oxides, the gap in r²SCAN with a U missed measured ones by 0.5 eV on average, and was about as often too wide as too narrow.", "r²SCAN+U can choose the wrong magnetic order, or give one to a crystal that really has none."], "values": {"infrared_active_lines": 15, "strongest_line_cm-1": 458, "its_intensity_km_per_mol": 2230, "total_intensity_km_per_mol": 9214, "highest_polar_longitudinal_frequency_cm-1": 1005, "lines": [{"frequency_cm-1": 98, "symmetry": "Bg", "relative_intensity": null, "raman_active": true, "kinetic_energy": "Nb 83%"}, {"frequency_cm-1": 131, "symmetry": "Ag", "relative_intensity": null, "raman_active": true, "kinetic_energy": "Nb 59%, O 23%, Fe 19%"}, {"frequency_cm-1": 155, "symmetry": "Ag", "relative_intensity": null, "raman_active": true, "kinetic_energy": "O 37%, Fe 36%, Nb 26%"}, {"frequency_cm-1": 159, "symmetry": "Au (∥ b)", "relative_intensity": 4, "raman_active": false, "kinetic_energy": "Fe 49%, Nb 45%"}, {"frequency_cm-1": 175, "symmetry": "Ag", "relative_intensity": null, "raman_active": true, "kinetic_energy": "O 54%, Fe 28%, Nb 18%"}, {"frequency_cm-1": 189, "symmetry": "Bg", "relative_intensity": null, "raman_active": true, "kinetic_energy": "Fe 60%, O 33%"}, {"frequency_cm-1": 212, "symmetry": "Bu (⊥ b)", "relative_intensity": 6, "raman_active": false, "kinetic_energy": "O 71%, Fe 18%"}, {"frequency_cm-1": 227, "symmetry": "Bg", "relative_intensity": null, "raman_active": true, "kinetic_energy": "O 71%, Fe 27%"}, {"frequency_cm-1": 236, "symmetry": "Au (∥ b)", "relative_intensity": 20, "raman_active": false, "kinetic_energy": "O 87%"}, {"frequency_cm-1": 241, "symmetry": "Bu (⊥ b)", "relative_intensity": 20, "raman_active": false, "kinetic_energy": "O 72%, Fe 28%"}, {"frequency_cm-1": 243, "symmetry": "Bg", "relative_intensity": null, "raman_active": true, "kinetic_energy": "O 95%"}, {"frequency_cm-1": 257, "symmetry": "Au (∥ b)", "relative_intensity": 16, "raman_active": false, "kinetic_energy": "O 91%"}, {"frequency_cm-1": 276, "symmetry": "Bu (⊥ b)", "relative_intensity": 15, "raman_active": false, "kinetic_energy": "O 58%, Fe 29%"}, {"frequency_cm-1": 276, "symmetry": "Ag", "relative_intensity": null, "raman_active": true, "kinetic_energy": "O 61%, Fe 28%"}, {"frequency_cm-1": 305, "symmetry": "Bu (⊥ b)", "relative_intensity": 14, "raman_active": false, "kinetic_energy": "O 50%, Fe 39%"}, {"frequency_cm-1": 308, "symmetry": "Ag", "relative_intensity": null, "raman_active": true, "kinetic_energy": "Fe 50%, O 41%"}, {"frequency_cm-1": 335, "symmetry": "Ag", "relative_intensity": null, "raman_active": true, "kinetic_energy": "O 57%, Nb 23%, Fe 20%"}, {"frequency_cm-1": 336, "symmetry": "Bu (⊥ b)", "relative_intensity": 23, "raman_active": false, "kinetic_energy": "O 74%, Fe 19%"}, {"frequency_cm-1": 354, "symmetry": "Bu (⊥ b)", "relative_intensity": 26, "raman_active": false, "kinetic_energy": "O 68%, Nb 28%"}, {"frequency_cm-1": 376, "symmetry": "Ag", "relative_intensity": null, "raman_active": true, "kinetic_energy": "O 98%"}, {"frequency_cm-1": 417, "symmetry": "Bu (⊥ b)", "relative_intensity": 38, "raman_active": false, "kinetic_energy": "O 62%, Nb 31%"}, {"frequency_cm-1": 420, "symmetry": "Ag", "relative_intensity": null, "raman_active": true, "kinetic_energy": "O 63%, Nb 29%"}, {"frequency_cm-1": 450, "symmetry": "Ag", "relative_intensity": null, "raman_active": true, "kinetic_energy": "O 97%"}, {"frequency_cm-1": 458, "symmetry": "Au (∥ b)", "relative_intensity": 100, "raman_active": false, "kinetic_energy": "O 89%", "motion": "stretches Nb–O"}, {"frequency_cm-1": 465, "symmetry": "Bu (⊥ b)", "relative_intensity": 6, "raman_active": false, "kinetic_energy": "O 96%"}, {"frequency_cm-1": 472, "symmetry": "Ag", "relative_intensity": null, "raman_active": true, "kinetic_energy": "O 85%"}, {"frequency_cm-1": 491, "symmetry": "Bg", "relative_intensity": null, "raman_active": true, "kinetic_energy": "O 93%", "motion": "stretches Nb–O"}, {"frequency_cm-1": 612, "symmetry": "Au (∥ b)", "relative_intensity": 16, "raman_active": false, "kinetic_energy": "O 98%", "motion": "stretches Nb–O"}, {"frequency_cm-1": 645, "symmetry": "Bg", "relative_intensity": null, "raman_active": true, "kinetic_energy": "O 98%", "motion": "stretches Nb–O"}, {"frequency_cm-1": 720, "symmetry": "Ag", "relative_intensity": null, "raman_active": true, "kinetic_energy": "O 89%", "motion": "stretches Nb–O"}, {"frequency_cm-1": 747, "symmetry": "Bu (⊥ b)", "relative_intensity": 55, "raman_active": false, "kinetic_energy": "O 93%", "motion": "stretches Nb–O"}, {"frequency_cm-1": 868, "symmetry": "Ag", "relative_intensity": null, "raman_active": true, "kinetic_energy": "O 94%", "motion": "stretches Nb–O"}, {"frequency_cm-1": 874, "symmetry": "Bu (⊥ b)", "relative_intensity": 53, "raman_active": false, "kinetic_energy": "O 95%", "motion": "stretches Nb–O"}]}, "structure": {"cell": {"a": 12.549, "b": 3.838, "c": 6.694, "beta": 107.55}, "sites": [["Fe", "4i", 0.1985, 0, 0.3103], ["Nb", "4i", 0.1032, 0, 0.7279], ["O", "4i", 0.054, 0, 0.3657], ["O", "4i", 0.137, 0, 0.0091], ["O", "4i", 0.2568, 0, 0.6472], ["O", "4i", 0.3651, 0, 0.2988]], "relaxed_in": "r²SCAN+U (U = 2.5 eV on Fe)", "starting_structure": "a calculated one from the Materials Project"}, "ground_state": {"method": "r²SCAN+U", "program": "dft", "energy_above_hull_meV_per_atom": 0, "magnetic_order": "antiferromagnetic"}, "notes_on_the_results": {"notes": ["The Born charges, as means over directions and each element's atoms, are 4.20 for Fe, 6.30 for Nb and −2.63 for O."]}, "run_times": {"this_property": ["r²SCAN+U finite-difference Γ-point phonons with their ground state (24 atoms, 48 k-points, spin-polarised): 32 min on 16 vCPUs (AMD EPYC).", "r²SCAN+U single point with Berry-phase polarisation, 37 runs (24 atoms, 100 k-points, spin-polarised): 89 s to 3.4 min each on 16 vCPUs (AMD EPYC), summing to 96 min.", "HSE06 single point (24 atoms, 18 k-points, spin-polarised): 40 s on 16 vCPUs (AMD EPYC).", "HSE06 DFPT permittivity and Born charges with their ground state (24 atoms, 18 k-points, spin-polarised): 15 min on 32 vCPUs (AMD EPYC).", "Together these used 43 vCPU-hours."]}}